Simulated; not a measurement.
{"material": "amorphous SiO₂/largely crystalline HfO₂ with an oxide layer of 50% Tl and 50% Y", "family": "dipole layers between amorphous silica and largely crystalline hafnia", "design": {"dopant": "Y", "codopant": "Tl", "share": 50}, "added_cations_1e14_per_cm2": {"Tl": 3.63, "Y": 3.63}, "method": "Learned potentials made this structure. NEP89 quenched the two films, and PET-MAD relaxed them, and then, with every mass set to 25 u, melted the middle of the stack at 5000 K, held it at 3200 K for 4.5 ps, cooled it to 1400 K in 9 ps and then to 100 K, and relaxed it. r²SCAN at 500 eV (PAW, Γ point, dipole correction) then relaxed it for up to 12 steps, towards 0.12 eV/Å. Atoms tagged 0 stayed where the potentials put them, and those tagged 2 moved as one body. The undoped stacks' and crystalline oxides' values were calculated beforehand in the DFT code, with the same PAW files. A threshold shift is the vacuum step of a blank, which is the same stack with a layer of HfO₂, less this stack's.", "check_against_measurements": "This method missed its check: for six elements, differences between mean shifts were 0.32 V off, where 0.25 was allowed and predicting no change gives 0.44. That supports a large change's direction, and not its size. The other quantities are unchecked. No measured shift was compared for Tl. Measured with Y alone, in other stacks: −0.14 V for 0.1 nm of its oxide, and −0.22 V for 0.7 nm (Zheng et al., IEEE Transactions on Electron Devices, 2022).", "limits": "There is no silicon channel, gate metal or fixed charge, and the layer was put at the interface by hand. The potentials have no explicit long-range electrostatics. PET-MAD's energies favour large dipoles more than r²SCAN's do, so it probably exaggerates differences between layers. The slab's free faces can set its gap. The melt's height is fixed by an assumed volume for each oxide, which the added thickness mostly repeats.", "note": "This is one small glass. Its step scatters from glass to glass by 0.6 to 1.2 V, depending on the layer, so only the mean of many is a prediction. A state's shares are as the DFT code divides it among the atoms, and another division would give other shares.", "zero_of_the_shifts": "The blank only adds HfO₂ to HfO₂, which should shift nothing, yet its vacuum step lies 0.26 ± 0.05 V from that of the stack with no layer, for an unknown cause. So the zero of these shifts is unsure by about that much, and those from the blank were mostly more negative than the measured ones.", "threshold_shift_of_all_cells_V": {"mean": -0.823, "standard_error": 0.08, "cells": 124, "mean_from_the_stack_with_no_layer": -0.56}, "r2SCAN": {"vacuum_step_hafnia_less_silica_eV": -1.008, "slab_gap_eV": 3.732, "highest_filled_state_shares": {"O": 0.61, "Si": 0.02, "Hf": 0.02, "Y": 0.01, "Tl": 0.35}, "lowest_empty_state_shares": {"O": 0.37, "Si": 0.01, "Hf": 0.09, "Y": 0.03, "Tl": 0.5}, "threshold_shift_V": 0.461, "largest_force_left_eV_per_angstrom": 0.111, "dopants": {"Tl": {"effective_coordination_number": 4.36, "oxygen_bond_angstrom": 2.715, "share_of_its_oxygens_on_Si": 0.5, "share_of_its_oxygens_on_Hf": 0.5}, "Y": {"effective_coordination_number": 4.96, "oxygen_bond_angstrom": 2.209, "share_of_its_oxygens_on_Si": 0.38, "share_of_its_oxygens_on_Hf": 0.71}}, "Si_O_Si_bridges": 45, "oxygens_on_one_Si": 7, "O_O_bonds": 0}, "structure_from_the_learned_potentials": {"cell_angstrom": [10.5, 10.5, 29.0], "elements": "O O Si Si O O O O O Si O O O Si Si Si O O Si O Si O O Si O Si O Si O O O O O O O Si Si O Si O Si Si Si O O O Si Si O Si O O O O Si O O Si O O O O O O Si O O O O O Si O Hf O O O O Hf Hf Hf O O O O O Hf O Hf O Hf O O O O Hf Hf O O Hf O O O Hf Hf Hf O O O O Hf O O Hf O O Hf Hf O O O O O O O O Hf O Hf O O O O Hf O O O Hf Hf O Hf O O Hf O Y O Tl O Tl Y O O Y O O Tl Y Tl O O", "tags": "0101110001010011111010110011101101100000001000010100000110111011010100112212122211112121211122221212111212221122211211221221111211121221222112121111111111111111", "positions_angstrom": [[4.548, 9.423, 6.188], [9.823, 3.435, 9.29], [1.286, 8.733, 8.798], [0.42, 2.302, 9.698], [4.305, 1.357, 13.338], [3.825, 1.735, 10.828], [8.358, 1.677, 8.359], [8.595, 7.397, 7.652], [8.01, 4.345, 7.464], [4.37, 5.651, 10.261], [7.079, 8.586, 5.699], [10.416, 1.176, 10.74], [4.397, 6.359, 8.576], [4.321, 5.8, 7.079], [3.851, 8.175, 12.208], [3.585, 0.692, 12.008], [8.961, 8.466, 10.16], [6.351, 5.426, 13.892], [9.465, 5.55, 11.418], [0.946, 1.65, 8.341], [9.38, 7.28, 9.089], [2.76, 8.645, 8.11], [5.967, 1.513, 9.584], [6.569, 4.755, 12.398], [8.089, 6.135, 5.473], [7.242, 4.876, 6.119], [4.114, 9.729, 11.632], [4.566, 2.433, 9.575], [2.352, 7.996, 12.756], [6.336, 0.711, 5.217], [4.11, 7.284, 10.84], [2.944, 5.184, 11.143], [6.229, 2.314, 7.256], [5.104, 3.118, 14.916], [6.147, 3.183, 12.502], [0.662, 1.818, 6.73], [0.393, 9.435, 6.123], [3.767, 2.085, 8.191], [6.037, 2.273, 5.658], [2.039, 2.406, 6.154], [8.977, 3.139, 7.928], [6.831, 1.205, 8.257], [0.778, 10.446, 11.376], [0.237, 0.528, 5.824], [6.647, 10.227, 7.636], [4.456, 2.57, 5.518], [3.451, 2.866, 6.773], [9.153, 8.43, 11.82], [1.895, 8.942, 5.681], [1.875, 4.034, 11.552], [9.952, 2.892, 6.645], [6.951, 3.549, 5.147], [3.434, 4.455, 7.055], [9.718, 8.455, 5.53], [8.378, 7.651, 6.065], [4.65, 4.024, 9.684], [1.69, 3.024, 10.343], [3.227, 8.516, 6.536], [10.228, 9.583, 12.242], [0.387, 4.799, 11.706], [1.971, 0.566, 12.303], [3.613, 6.975, 6.209], [8.201, 4.829, 12.109], [5.787, 5.545, 11.224], [6.135, 9.835, 6.138], [9.046, 5.903, 9.881], [0.512, 7.299, 8.974], [9.858, 6.971, 12.151], [0.296, 9.447, 7.736], [5.799, 5.492, 6.513], [5.762, 2.173, 13.739], [1.402, 9.554, 10.173], [1.416, 0.18, 22.323], [5.251, 8.934, 21.844], [8.97, 0.085, 20.096], [0.048, 0.184, 23.796], [8.62, 4.054, 16.493], [9.253, 1.93, 23.424], [1.416, 7.18, 22.322], [9.253, 8.929, 23.426], [3.499, 5.683, 14.546], [8.675, 8.823, 18.348], [1.161, 0.123, 20.094], [2.55, 0.719, 16.029], [5.296, 7.183, 23.802], [4.936, 5.117, 15.573], [8.108, 0.18, 23.852], [10.423, 5.384, 19.708], [2.528, 1.93, 22.04], [5.349, 5.469, 19.749], [0.874, 5.099, 17.905], [3.992, 4.003, 19.592], [0.049, 7.183, 23.797], [8.108, 3.681, 23.85], [4.0, 8.929, 23.427], [6.665, 7.18, 22.328], [6.12, 0.19, 20.156], [0.001, 5.436, 21.839], [2.2, 0.332, 17.928], [7.776, 1.931, 22.04], [9.082, 3.804, 19.579], [3.566, 9.582, 18.711], [2.379, 3.594, 18.377], [1.416, 3.68, 22.323], [10.369, 9.059, 19.606], [8.107, 7.18, 23.853], [5.296, 0.182, 23.801], [7.777, 5.431, 22.039], [8.705, 1.601, 17.937], [5.082, 2.12, 19.743], [7.779, 8.93, 22.04], [5.297, 3.682, 23.802], [4.0, 5.43, 23.428], [0.806, 9.338, 17.831], [9.047, 6.229, 18.441], [4.001, 1.929, 23.429], [5.008, 8.749, 19.675], [5.758, 6.873, 16.234], [0.002, 8.935, 21.84], [5.25, 5.435, 21.845], [0.744, 7.233, 20.12], [0.048, 3.682, 23.795], [2.856, 3.681, 23.85], [4.092, 6.954, 19.322], [2.122, 3.591, 13.08], [7.696, 3.45, 18.205], [6.473, 3.643, 20.202], [6.665, 0.179, 22.329], [3.393, 1.762, 18.821], [6.557, 7.183, 20.116], [6.47, 5.21, 18.059], [2.856, 0.18, 23.851], [7.6, 0.063, 18.662], [0.001, 1.935, 21.838], [2.529, 8.931, 22.036], [6.22, 8.996, 18.07], [9.252, 5.43, 23.425], [6.664, 3.681, 22.328], [5.25, 1.936, 21.844], [9.772, 5.657, 16.568], [8.394, 7.116, 16.052], [2.855, 7.18, 23.85], [7.311, 7.251, 17.759], [2.528, 5.431, 22.038], [1.718, 6.119, 13.463], [1.226, 3.783, 20.175], [6.026, 8.63, 9.968], [6.273, 1.938, 18.179], [9.03, 1.822, 14.963], [10.233, 1.895, 19.636], [1.088, 2.132, 17.908], [6.898, 1.212, 14.238], [2.942, 2.514, 14.952], [3.397, 4.01, 16.675], [4.958, 8.0, 13.34], [0.221, 9.066, 15.365], [6.73, 7.596, 14.3], [2.777, 7.391, 17.262], [7.822, 8.518, 12.649], [0.446, 6.23, 15.13]]}, "structure_after_r2SCAN": {"cell_angstrom": [10.5, 10.5, 29.0], "elements": "O O Si Si O O O O O Si O O O Si Si Si O O Si O Si O O Si O Si O Si O O O O O O O Si Si O Si O Si Si Si O O O Si Si O Si O O O O Si O O Si O O O O O O Si O O O O O Si O Hf O O O O Hf Hf Hf O O O O O Hf O Hf O Hf O O O O Hf Hf O O Hf O O O Hf Hf Hf O O O O Hf O O Hf O O Hf Hf O O O O O O O O Hf O Hf O O O O Hf O O O Hf Hf O Hf O O Hf O Y O Tl O Tl Y O O Y O O Tl Y Tl O O", "tags": "0101110001010011111010110011101101100000001000010100000110111011010100112212122211112121211122221212111212221122211211221221111211121221222112121111111111111111", "positions_angstrom": [[4.548, 9.423, 6.188], [9.811, 3.462, 9.279], [1.286, 8.733, 8.798], [0.422, 2.341, 9.68], [4.295, 1.384, 13.285], [3.804, 1.87, 10.826], [8.358, 1.677, 8.359], [8.595, 7.397, 7.652], [8.01, 4.345, 7.464], [4.377, 5.699, 10.201], [7.079, 8.586, 5.699], [10.424, 1.236, 10.736], [4.397, 6.359, 8.576], [4.321, 5.8, 7.079], [3.707, 8.293, 12.021], [3.563, 0.766, 11.942], [8.983, 8.557, 10.061], [6.202, 5.535, 13.787], [9.387, 5.633, 11.387], [0.946, 1.65, 8.341], [9.38, 7.312, 9.067], [2.76, 8.645, 8.11], [5.959, 1.524, 9.579], [6.522, 4.805, 12.349], [8.089, 6.135, 5.473], [7.242, 4.876, 6.119], [4.03, 9.828, 11.416], [4.58, 2.478, 9.555], [2.183, 8.101, 12.465], [6.336, 0.711, 5.217], [4.114, 7.345, 10.756], [2.945, 5.257, 11.039], [6.229, 2.314, 7.256], [4.95, 3.268, 14.803], [6.118, 3.234, 12.461], [0.662, 1.818, 6.73], [0.393, 9.435, 6.123], [3.767, 2.085, 8.191], [6.037, 2.273, 5.658], [2.039, 2.406, 6.154], [8.977, 3.139, 7.928], [6.831, 1.205, 8.257], [0.771, 10.487, 11.355], [0.237, 0.528, 5.824], [6.647, 10.227, 7.636], [4.456, 2.57, 5.518], [3.451, 2.866, 6.773], [9.088, 8.541, 11.714], [1.895, 8.942, 5.681], [1.835, 4.166, 11.457], [9.952, 2.892, 6.645], [6.951, 3.549, 5.147], [3.434, 4.455, 7.055], [9.718, 8.455, 5.53], [8.378, 7.651, 6.065], [4.697, 4.062, 9.637], [1.674, 3.119, 10.281], [3.227, 8.516, 6.536], [10.174, 9.652, 12.193], [0.349, 4.944, 11.588], [1.959, 0.631, 12.275], [3.613, 6.975, 6.209], [8.167, 4.879, 12.125], [5.797, 5.61, 11.153], [6.135, 9.835, 6.138], [8.957, 5.962, 9.858], [0.512, 7.299, 8.974], [9.725, 7.07, 12.107], [0.296, 9.447, 7.736], [5.799, 5.492, 6.513], [5.692, 2.268, 13.725], [1.379, 9.601, 10.142], [0.842, 0.405, 21.908], [4.677, 9.159, 21.428], [8.42, 0.33, 19.675], [-0.526, 0.408, 23.38], [8.148, 4.302, 16.106], [8.679, 2.154, 23.008], [0.841, 7.405, 21.906], [8.679, 9.153, 23.01], [3.325, 5.965, 14.47], [8.175, 9.078, 17.921], [0.608, 0.351, 19.701], [2.194, 0.804, 15.716], [4.722, 7.408, 23.386], [4.766, 5.267, 15.45], [7.534, 0.404, 23.436], [9.896, 5.596, 19.321], [1.954, 2.155, 21.624], [4.779, 5.661, 19.305], [0.385, 5.331, 17.541], [3.426, 4.21, 19.277], [-0.526, 7.407, 23.381], [7.534, 3.905, 23.435], [3.426, 9.153, 23.012], [6.09, 7.405, 21.913], [5.589, 0.416, 19.764], [-0.574, 5.66, 21.423], [1.687, 0.539, 17.572], [7.202, 2.155, 21.624], [8.549, 4.011, 19.165], [3.045, 9.839, 18.413], [1.866, 3.819, 17.991], [0.841, 3.905, 21.907], [9.837, 9.288, 19.211], [7.533, 7.404, 23.437], [4.722, 0.406, 23.385], [7.203, 5.656, 21.623], [8.205, 1.837, 17.494], [4.552, 2.332, 19.345], [7.204, 9.154, 21.624], [4.722, 3.906, 23.387], [3.426, 5.654, 23.013], [0.298, 9.543, 17.46], [8.486, 6.399, 18.085], [3.427, 2.153, 23.013], [4.485, 8.96, 19.274], [5.477, 7.168, 15.928], [-0.573, 9.159, 21.424], [4.676, 5.659, 21.429], [0.184, 7.455, 19.726], [-0.526, 3.906, 23.379], [2.281, 3.906, 23.435], [3.6, 7.17, 18.794], [2.034, 3.744, 12.991], [7.182, 3.646, 17.789], [5.943, 3.872, 19.771], [6.091, 0.404, 21.913], [2.851, 1.989, 18.463], [6.046, 7.351, 19.659], [5.778, 5.274, 17.525], [2.282, 0.404, 23.435], [7.056, 0.318, 18.254], [-0.574, 2.16, 21.422], [1.955, 9.155, 21.62], [5.708, 9.248, 17.706], [8.678, 5.654, 23.009], [6.09, 3.905, 21.913], [4.675, 2.16, 21.429], [9.338, 5.88, 16.215], [8.063, 7.403, 15.739], [2.281, 7.404, 23.434], [6.85, 7.525, 17.438], [1.954, 5.655, 21.622], [1.563, 6.29, 13.352], [0.673, 3.987, 19.776], [6.059, 8.695, 9.968], [5.761, 2.126, 17.795], [8.975, 2.186, 14.83], [9.713, 2.122, 19.217], [0.582, 2.353, 17.476], [6.827, 1.362, 14.318], [2.782, 2.589, 14.759], [3.034, 4.141, 16.389], [4.727, 8.227, 13.234], [-0.595, 9.3, 15.179], [6.534, 7.751, 14.03], [2.518, 7.804, 16.552], [7.687, 8.685, 12.413], [0.112, 6.431, 14.869]]}, "run_times": ["melt and quench of 2 cells with the learned potential PET-MAD, 64 runs (160 atoms): 2,143 to 5,660 s each on 4 vCPUs (AMD EPYC, Intel Xeon).", "r²SCAN relaxation, 124 runs (160 atoms): 97 to 1,588 s each on 16 vCPUs (AMD EPYC, Intel Xeon).", "HSE06 single point, 4 runs (160 atoms): 531 to 1,010 s each on 16 vCPUs (AMD EPYC, Intel Xeon)."]}